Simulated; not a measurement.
{"formula": "Mg8In5Sn", "space_group": "I-4", "property": "Mössbauer parameters", "of": {"nucleus": "119Sn"}, "method": {"name": "r²SCAN", "program": "dft", "known_error": "In our tests its isomer shifts missed 27 measured ones by 0.12 mm/s on average, and its splittings were typically a quarter off, and too large for tin(II)."}, "notes": ["The parameters are for atoms at rest. Velocities are for the γ ray of 23.87 keV. The splitting has the sign of eQVzz, for the excited level's tabulated quadrupole moment Q of −132 mb (Stone, IAEA, INDC(NDS)-0833, 2021).", "The isomer shift is against CaSnO₃ or SnO₂, from the density at the nucleus by a straight line that is fitted to the measured shifts of 27 sites. How well it ranks similar crystals hasn't been tested.", "Spin–orbit coupling is left out, which can move the gradients at and beside In and Sn. In our tests it moved some heavy elements' by next to nothing, and Bi's in Bi₂Se₃ by over half."], "values": {"sites": {"Sn": {"isomer_shift_mm_per_s": 2.35, "quadrupole_splitting_mm_per_s": -1.61, "Vzz_1e21_V_per_m2": 19.4, "asymmetry": 0, "Vzz_axis": "along c"}}}, "structure": {"cell": {"a": 8.69, "c": 8.907}, "sites": [["Mg", "8g", 0.0647, 0.3271, 0.9169], ["Mg", "8g", 0.0948, 0.1813, 0.252], ["In", "2a", 0, 0, 0], ["In", "8g", 0.1059, 0.2151, 0.5836], ["Sn", "2c", 0, 0.5, 0.25]], "relaxed_in": "r²SCAN", "starting_structure": "a calculated one from the Alexandria database"}, "ground_state": {"method": "r²SCAN", "program": "dft", "energy_above_hull_meV_per_atom": 107, "magnetic_order": "none"}, "notes_on_the_results": {"notes": ["By Löwdin's projections, Sn's valence shell holds 1.81 s and 3.62 p electrons, of which the p orbital along the axis of Vzz holds 1.05 electrons, and the two across it 1.29 each on average. These counts move charge from anions to cations, so they compare only between sites with like neighbours, and to about 0.03 electron. In our tests such counts followed large changes of a gradient, but not always those of about 10%. In a few test crystals an s electron was worth about +3.6 mm/s of shift, and a p electron −0.4."]}, "run_times": {"this_property": ["r²SCAN single point with electric field gradients, 2 runs (14 atoms): 15 s (256 k-points) and 30 s (576 k-points) on 16 vCPUs (Intel Xeon).", "r²SCAN single point (14 atoms, 256 k-points): 31 s on 16 vCPUs (Intel Xeon).", "Together these used 20 vCPU-minutes."]}}